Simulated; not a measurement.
{"series": "on hydroxylated bixbyite In₂O₃(111), with 3.4 bridging OH per nm²: first SnL₄ binds at O–H and loses L as HL; and in this step H₂O replaces the grafted group's L with OH, releasing HL", "what_changes": "the ligand L", "about": "These values are gathered from the members' own records, and the series may have further members that aren't given here. A pair of members is compared in the methods that have both. The methods disagree on it if two put it in opposite orders, each by more than any stated margin, and it's otherwise too close to tell if one is within that margin. Signs are counted likewise. A percentage is null where the mean size is within the margin. Agreement between methods doesn't show that they're right.", "quantities": [{"quantity": "the barrier from the lowest earlier minimum on the surface to the saddle, in eV", "methods_and_checks": ["Plane-wave PAW DFT on slabs in the DFT code, with no zero-point terms. A learned potential proposed the structures, r²SCAN+rVV10 converged them, and any other method is a single point on those. This sort of step missed our check against measurements. Against 4 measured apparent activation energies, of silanes with silica's OH and of water with Al–CH₃, with zero-point terms added, r²SCAN+rVV10 was off by 0.27 eV on average (31% of their mean size), and too low in 2. On the same structures the error was 0.26 eV (30%) in HSE06-D3(BJ), 0.28 eV (33%) in rev-vdW-DF2, 0.48 eV (56%) in RPBE. Of 5 differences over 0.3 eV between those cases, r²SCAN+rVV10 had the right sign in 3, and was off by 0.45 eV (55%) on average. One reference was measured in supercritical CO₂, and one is our slope through two measured rates. No barrier of a metal precursor, or on a nitride, was checked. As a rough test of energies, one molecule's ligand exchanges in r²SCAN+rVV10 released this share of a whole cycle's measured heat, which includes the film's condensation: 72% for Al₂O₃. RPBE has no dispersion term, so can put a state that dispersion binds, as it does a large adsorbed molecule, far too high. The methods' agreement is therefore also counted without it."], "members": [{"member": "Br", "note": "Its own record lists a doubt. It counts from the gas bound at another site.", "r²SCAN+rVV10": 1.53, "HSE06-D3(BJ)": 1.57, "rev-vdW-DF2": 1.43, "RPBE": 1.32, "ωB97M-V": 1.5}, {"member": "Cl", "note": "The path rises with no saddle."}, {"member": "I", "note": "Its own record lists a doubt. It counts from the gas bound at another site.", "r²SCAN+rVV10": 1.59, "HSE06-D3(BJ)": 1.63, "rev-vdW-DF2": 1.49, "RPBE": 1.38, "ωB97M-V": 1.55}, {"member": "Me", "note": "Its own record lists a doubt. It counts from the gas bound at another site.", "r²SCAN+rVV10": 1.49, "HSE06-D3(BJ)": 1.59, "rev-vdW-DF2": 1.61, "RPBE": 1.99, "ωB97M-V": 1.65}, {"member": "NMe₂", "note": "No saddle was found, and the barrier is unknown."}, {"member": "OMe", "note": "Its own record lists a doubt. It counts from the gas bound at another site.", "r²SCAN+rVV10": 0.95, "HSE06-D3(BJ)": 1.02, "rev-vdW-DF2": 0.81, "RPBE": 0.75}], "agreement": {"margin": 0.03, "all methods but RPBE": {"on_each_member's_sign": {"agree": 4, "disagree": 0}, "on_each_pair's_order": {"agree": 4, "disagree": 2}}, "all methods": {"on_each_member's_sign": {"agree": 4, "disagree": 0}, "on_each_pair's_order": {"agree": 4, "disagree": 2}}, "HSE06-D3(BJ) against r²SCAN+rVV10": {"on_each_member's_sign": {"agree": 4, "disagree": 0}, "on_each_pair's_order": {"agree": 5, "disagree": 0, "too_close_to_tell": 1}, "mean_difference": 0.0625, "mean_absolute_difference_as_percent_of_the_mean_size": 4.5, "mean_absolute_difference_in_changes_between_members_as_percent_of_their_mean_size": 10.7}, "rev-vdW-DF2 against r²SCAN+rVV10": {"on_each_member's_sign": {"agree": 4, "disagree": 0}, "on_each_pair's_order": {"agree": 4, "disagree": 2}, "mean_difference": -0.055, "mean_absolute_difference_as_percent_of_the_mean_size": 8.3, "mean_absolute_difference_in_changes_between_members_as_percent_of_their_mean_size": 39.8}, "ωB97M-V against r²SCAN+rVV10": {"on_each_member's_sign": {"agree": 3, "disagree": 0}, "on_each_pair's_order": {"agree": 1, "disagree": 2}, "mean_difference": 0.03, "mean_absolute_difference_as_percent_of_the_mean_size": 5.0, "mean_absolute_difference_in_changes_between_members_as_percent_of_their_mean_size": 200.0}, "RPBE against r²SCAN+rVV10": {"on_each_member's_sign": {"agree": 4, "disagree": 0}, "on_each_pair's_order": {"agree": 4, "disagree": 2}, "mean_difference": -0.03, "mean_absolute_difference_as_percent_of_the_mean_size": 20.1, "mean_absolute_difference_in_changes_between_members_as_percent_of_their_mean_size": 109.2}}}, {"quantity": "the largest rise on the whole way from the reactants to the products, any desorption included, in eV", "methods_and_checks": ["Plane-wave PAW DFT on slabs in the DFT code, with no zero-point terms. A learned potential proposed the structures, r²SCAN+rVV10 converged them, and any other method is a single point on those. This sort of step missed our check against measurements. Against 4 measured apparent activation energies, of silanes with silica's OH and of water with Al–CH₃, with zero-point terms added, r²SCAN+rVV10 was off by 0.27 eV on average (31% of their mean size), and too low in 2. On the same structures the error was 0.26 eV (30%) in HSE06-D3(BJ), 0.28 eV (33%) in rev-vdW-DF2, 0.48 eV (56%) in RPBE. Of 5 differences over 0.3 eV between those cases, r²SCAN+rVV10 had the right sign in 3, and was off by 0.45 eV (55%) on average. One reference was measured in supercritical CO₂, and one is our slope through two measured rates. No barrier of a metal precursor, or on a nitride, was checked. As a rough test of energies, one molecule's ligand exchanges in r²SCAN+rVV10 released this share of a whole cycle's measured heat, which includes the film's condensation: 72% for Al₂O₃. RPBE has no dispersion term, so can put a state that dispersion binds, as it does a large adsorbed molecule, far too high. The methods' agreement is therefore also counted without it."], "members": [{"member": "Br", "note": "Its own record lists a doubt. It counts from the gas bound at another site.", "r²SCAN+rVV10": 1.8, "HSE06-D3(BJ)": 1.86, "rev-vdW-DF2": 1.61, "RPBE": 1.32, "ωB97M-V": 1.77}, {"member": "Cl", "note": "No saddle was found. Its own record lists a doubt. It counts from the gas bound at another site.", "r²SCAN+rVV10": 1.65, "HSE06-D3(BJ)": 1.66, "rev-vdW-DF2": 1.46, "RPBE": 0.99, "ωB97M-V": 1.62}, {"member": "I", "note": "Its own record lists a doubt. It counts from the gas bound at another site.", "r²SCAN+rVV10": 1.86, "HSE06-D3(BJ)": 1.99, "rev-vdW-DF2": 1.68, "RPBE": 1.38, "ωB97M-V": 1.84}, {"member": "Me", "note": "Its own record lists a doubt. It counts from the gas bound at another site.", "r²SCAN+rVV10": 1.49, "HSE06-D3(BJ)": 1.59, "rev-vdW-DF2": 1.61, "RPBE": 1.99, "ωB97M-V": 1.65}, {"member": "NMe₂", "note": "No saddle was found, and the barrier is unknown."}, {"member": "OMe", "note": "Its own record lists a doubt. It counts from the gas bound at another site.", "r²SCAN+rVV10": 1.45, "HSE06-D3(BJ)": 1.32, "rev-vdW-DF2": 1.25, "RPBE": 0.75}], "agreement": {"margin": 0.03, "all methods but RPBE": {"on_each_member's_sign": {"agree": 5, "disagree": 0}, "on_each_pair's_order": {"agree": 8, "disagree": 1, "too_close_to_tell": 1}}, "all methods": {"on_each_member's_sign": {"agree": 5, "disagree": 0}, "on_each_pair's_order": {"agree": 7, "disagree": 3}}, "HSE06-D3(BJ) against r²SCAN+rVV10": {"on_each_member's_sign": {"agree": 5, "disagree": 0}, "on_each_pair's_order": {"agree": 10, "disagree": 0}, "mean_difference": 0.034, "mean_absolute_difference_as_percent_of_the_mean_size": 5.2, "mean_absolute_difference_in_changes_between_members_as_percent_of_their_mean_size": 54.0}, "rev-vdW-DF2 against r²SCAN+rVV10": {"on_each_member's_sign": {"agree": 5, "disagree": 0}, "on_each_pair's_order": {"agree": 8, "disagree": 1, "too_close_to_tell": 1}, "mean_difference": -0.128, "mean_absolute_difference_as_percent_of_the_mean_size": 10.7, "mean_absolute_difference_in_changes_between_members_as_percent_of_their_mean_size": 57.5}, "ωB97M-V against r²SCAN+rVV10": {"on_each_member's_sign": {"agree": 4, "disagree": 0}, "on_each_pair's_order": {"agree": 5, "disagree": 0, "too_close_to_tell": 1}, "mean_difference": 0.02, "mean_absolute_difference_as_percent_of_the_mean_size": 3.5, "mean_absolute_difference_in_changes_between_members_as_percent_of_their_mean_size": 46.0}, "RPBE against r²SCAN+rVV10": {"on_each_member's_sign": {"agree": 5, "disagree": 0}, "on_each_pair's_order": {"agree": 7, "disagree": 3}, "mean_difference": -0.364, "mean_absolute_difference_as_percent_of_the_mean_size": 34.2, "mean_absolute_difference_in_changes_between_members_as_percent_of_their_mean_size": 228.3}}}, {"quantity": "the saddle's energy from the gas, in eV", "methods_and_checks": ["Plane-wave PAW DFT on slabs in the DFT code, with no zero-point terms. A learned potential proposed the structures, r²SCAN+rVV10 converged them, and any other method is a single point on those. This sort of step missed our check against measurements. Against 4 measured apparent activation energies, of silanes with silica's OH and of water with Al–CH₃, with zero-point terms added, r²SCAN+rVV10 was off by 0.27 eV on average (31% of their mean size), and too low in 2. On the same structures the error was 0.26 eV (30%) in HSE06-D3(BJ), 0.28 eV (33%) in rev-vdW-DF2, 0.48 eV (56%) in RPBE. Of 5 differences over 0.3 eV between those cases, r²SCAN+rVV10 had the right sign in 3, and was off by 0.45 eV (55%) on average. One reference was measured in supercritical CO₂, and one is our slope through two measured rates. No barrier of a metal precursor, or on a nitride, was checked. As a rough test of energies, one molecule's ligand exchanges in r²SCAN+rVV10 released this share of a whole cycle's measured heat, which includes the film's condensation: 72% for Al₂O₃. RPBE has no dispersion term, so can put a state that dispersion binds, as it does a large adsorbed molecule, far too high. The methods' agreement is therefore also counted without it."], "members": [{"member": "Br", "note": "Its own record lists a doubt.", "r²SCAN+rVV10": 0.42, "HSE06-D3(BJ)": 0.54, "rev-vdW-DF2": 0.49, "RPBE": 0.87, "ωB97M-V": 0.44}, {"member": "Cl", "note": "The path rises with no saddle."}, {"member": "I", "note": "Its own record lists a doubt.", "r²SCAN+rVV10": 0.48, "HSE06-D3(BJ)": 0.61, "rev-vdW-DF2": 0.56, "RPBE": 0.95, "ωB97M-V": 0.49}, {"member": "Me", "note": "Its own record lists a doubt.", "r²SCAN+rVV10": 0.4, "HSE06-D3(BJ)": 0.59, "rev-vdW-DF2": 0.71, "RPBE": 1.56, "ωB97M-V": 0.64}, {"member": "NMe₂", "note": "No saddle was found, and the barrier is unknown."}, {"member": "OMe", "note": "Its own record lists a doubt.", "r²SCAN+rVV10": -0.39, "HSE06-D3(BJ)": -0.18, "rev-vdW-DF2": -0.34, "RPBE": 0.1}], "agreement": {"margin": 0.03, "all methods but RPBE": {"on_each_member's_sign": {"agree": 4, "disagree": 0}, "on_each_pair's_order": {"agree": 4, "disagree": 1, "too_close_to_tell": 1}}, "all methods": {"on_each_member's_sign": {"agree": 3, "disagree": 1}, "on_each_pair's_order": {"agree": 4, "disagree": 1, "too_close_to_tell": 1}}, "HSE06-D3(BJ) against r²SCAN+rVV10": {"on_each_member's_sign": {"agree": 4, "disagree": 0}, "on_each_pair's_order": {"agree": 4, "disagree": 0, "too_close_to_tell": 2}, "mean_difference": 0.163, "mean_absolute_difference_as_percent_of_the_mean_size": 38.5, "mean_absolute_difference_in_changes_between_members_as_percent_of_their_mean_size": 12.5}, "rev-vdW-DF2 against r²SCAN+rVV10": {"on_each_member's_sign": {"agree": 4, "disagree": 0}, "on_each_pair's_order": {"agree": 4, "disagree": 1, "too_close_to_tell": 1}, "mean_difference": 0.128, "mean_absolute_difference_as_percent_of_the_mean_size": 30.2, "mean_absolute_difference_in_changes_between_members_as_percent_of_their_mean_size": 30.0}, "ωB97M-V against r²SCAN+rVV10": {"on_each_member's_sign": {"agree": 3, "disagree": 0}, "on_each_pair's_order": {"agree": 1, "disagree": 1, "too_close_to_tell": 1}, "mean_difference": 0.09, "mean_absolute_difference_as_percent_of_the_mean_size": 20.8, "mean_absolute_difference_in_changes_between_members_as_percent_of_their_mean_size": 287.5}, "RPBE against r²SCAN+rVV10": {"on_each_member's_sign": {"agree": 3, "disagree": 1}, "on_each_pair's_order": {"agree": 4, "disagree": 1, "too_close_to_tell": 1}, "mean_difference": 0.643, "mean_absolute_difference_as_percent_of_the_mean_size": 152.1, "mean_absolute_difference_in_changes_between_members_as_percent_of_their_mean_size": 81.7}}}, {"quantity": "the adsorption energy, in eV", "methods_and_checks": ["Plane-wave PAW DFT on slabs in the DFT code, with no zero-point terms. A learned potential proposed the structures, r²SCAN+rVV10 converged them, and any other method is a single point on those. This sort of step missed our check against measurements. Against 4 measured apparent activation energies, of silanes with silica's OH and of water with Al–CH₃, with zero-point terms added, r²SCAN+rVV10 was off by 0.27 eV on average (31% of their mean size), and too low in 2. On the same structures the error was 0.26 eV (30%) in HSE06-D3(BJ), 0.28 eV (33%) in rev-vdW-DF2, 0.48 eV (56%) in RPBE. Of 5 differences over 0.3 eV between those cases, r²SCAN+rVV10 had the right sign in 3, and was off by 0.45 eV (55%) on average. One reference was measured in supercritical CO₂, and one is our slope through two measured rates. No barrier of a metal precursor, or on a nitride, was checked. As a rough test of energies, one molecule's ligand exchanges in r²SCAN+rVV10 released this share of a whole cycle's measured heat, which includes the film's condensation: 72% for Al₂O₃. RPBE has no dispersion term, so can put a state that dispersion binds, as it does a large adsorbed molecule, far too high. The methods' agreement is therefore also counted without it."], "members": [{"member": "Br", "note": "Its own record lists a doubt.", "r²SCAN+rVV10": -1.11, "HSE06-D3(BJ)": -1.02, "rev-vdW-DF2": -0.94, "RPBE": -0.45, "ωB97M-V": -1.06}, {"member": "Cl", "note": "Its own record lists a doubt.", "r²SCAN+rVV10": -1.11, "HSE06-D3(BJ)": -1.02, "rev-vdW-DF2": -0.94, "RPBE": -0.46, "ωB97M-V": -1.06}, {"member": "I", "note": "Its own record lists a doubt.", "r²SCAN+rVV10": -1.11, "HSE06-D3(BJ)": -1.02, "rev-vdW-DF2": -0.93, "RPBE": -0.43, "ωB97M-V": -1.06}, {"member": "Me", "note": "Its own record lists a doubt.", "r²SCAN+rVV10": -1.1, "HSE06-D3(BJ)": -1.0, "rev-vdW-DF2": -0.9, "RPBE": -0.43, "ωB97M-V": -1.01}, {"member": "NMe₂", "r²SCAN+rVV10": -0.77, "HSE06-D3(BJ)": -0.7, "rev-vdW-DF2": -0.69, "RPBE": -0.31, "ωB97M-V": -0.71}, {"member": "OMe", "note": "Its own record lists a doubt.", "r²SCAN+rVV10": -1.34, "HSE06-D3(BJ)": -1.2, "rev-vdW-DF2": -1.15, "RPBE": -0.65}], "agreement": {"margin": 0.03, "all methods but RPBE": {"on_each_member's_sign": {"agree": 6, "disagree": 0}, "on_each_pair's_order": {"agree": 9, "disagree": 0, "too_close_to_tell": 6}}, "all methods": {"on_each_member's_sign": {"agree": 6, "disagree": 0}, "on_each_pair's_order": {"agree": 9, "disagree": 0, "too_close_to_tell": 6}}, "HSE06-D3(BJ) against r²SCAN+rVV10": {"on_each_member's_sign": {"agree": 6, "disagree": 0}, "on_each_pair's_order": {"agree": 9, "disagree": 0, "too_close_to_tell": 6}, "mean_difference": 0.0967, "mean_absolute_difference_as_percent_of_the_mean_size": 8.9, "mean_absolute_difference_in_changes_between_members_as_percent_of_their_mean_size": 13.2}, "rev-vdW-DF2 against r²SCAN+rVV10": {"on_each_member's_sign": {"agree": 6, "disagree": 0}, "on_each_pair's_order": {"agree": 9, "disagree": 0, "too_close_to_tell": 6}, "mean_difference": 0.165, "mean_absolute_difference_as_percent_of_the_mean_size": 15.1, "mean_absolute_difference_in_changes_between_members_as_percent_of_their_mean_size": 23.3}, "ωB97M-V against r²SCAN+rVV10": {"on_each_member's_sign": {"agree": 5, "disagree": 0}, "on_each_pair's_order": {"agree": 4, "disagree": 0, "too_close_to_tell": 6}, "mean_difference": 0.06, "mean_absolute_difference_as_percent_of_the_mean_size": 5.8, "mean_absolute_difference_in_changes_between_members_as_percent_of_their_mean_size": 13.0}, "RPBE against r²SCAN+rVV10": {"on_each_member's_sign": {"agree": 6, "disagree": 0}, "on_each_pair's_order": {"agree": 9, "disagree": 0, "too_close_to_tell": 6}, "mean_difference": 0.635, "mean_absolute_difference_as_percent_of_the_mean_size": 58.3, "mean_absolute_difference_in_changes_between_members_as_percent_of_their_mean_size": 43.4}}}, {"quantity": "the reaction energy, in eV", "methods_and_checks": ["Plane-wave PAW DFT on slabs in the DFT code, with no zero-point terms. A learned potential proposed the structures, r²SCAN+rVV10 converged them, and any other method is a single point on those. This sort of step missed our check against measurements. Against 4 measured apparent activation energies, of silanes with silica's OH and of water with Al–CH₃, with zero-point terms added, r²SCAN+rVV10 was off by 0.27 eV on average (31% of their mean size), and too low in 2. On the same structures the error was 0.26 eV (30%) in HSE06-D3(BJ), 0.28 eV (33%) in rev-vdW-DF2, 0.48 eV (56%) in RPBE. Of 5 differences over 0.3 eV between those cases, r²SCAN+rVV10 had the right sign in 3, and was off by 0.45 eV (55%) on average. One reference was measured in supercritical CO₂, and one is our slope through two measured rates. No barrier of a metal precursor, or on a nitride, was checked. As a rough test of energies, one molecule's ligand exchanges in r²SCAN+rVV10 released this share of a whole cycle's measured heat, which includes the film's condensation: 72% for Al₂O₃. RPBE has no dispersion term, so can put a state that dispersion binds, as it does a large adsorbed molecule, far too high. The methods' agreement is therefore also counted without it."], "members": [{"member": "Br", "note": "Its own record lists a doubt.", "r²SCAN+rVV10": 0.69, "HSE06-D3(BJ)": 0.83, "rev-vdW-DF2": 0.67, "RPBE": 0.65, "ωB97M-V": 0.71}, {"member": "Cl", "note": "Its own record lists a doubt.", "r²SCAN+rVV10": 0.53, "HSE06-D3(BJ)": 0.63, "rev-vdW-DF2": 0.52, "RPBE": 0.52, "ωB97M-V": 0.56}, {"member": "I", "note": "Its own record lists a doubt.", "r²SCAN+rVV10": 0.75, "HSE06-D3(BJ)": 0.97, "rev-vdW-DF2": 0.75, "RPBE": 0.7, "ωB97M-V": 0.78}, {"member": "Me", "note": "Its own record lists a doubt.", "r²SCAN+rVV10": -1.13, "HSE06-D3(BJ)": -0.98, "rev-vdW-DF2": -0.99, "RPBE": -0.93, "ωB97M-V": -0.99}, {"member": "NMe₂", "r²SCAN+rVV10": -0.33, "HSE06-D3(BJ)": -0.28, "rev-vdW-DF2": -0.38, "RPBE": -0.82, "ωB97M-V": -0.12}, {"member": "OMe", "note": "Its own record lists a doubt. In RPBE another of its products lies lower.", "r²SCAN+rVV10": 0.03, "HSE06-D3(BJ)": 0.03, "rev-vdW-DF2": 0.02, "RPBE": -0.09}], "agreement": {"margin": 0.03, "all methods but RPBE": {"on_each_member's_sign": {"agree": 5, "disagree": 0, "too_close_to_tell": 1}, "on_each_pair's_order": {"agree": 15, "disagree": 0}}, "all methods": {"on_each_member's_sign": {"agree": 5, "disagree": 0, "too_close_to_tell": 1}, "on_each_pair's_order": {"agree": 15, "disagree": 0}}, "HSE06-D3(BJ) against r²SCAN+rVV10": {"on_each_member's_sign": {"agree": 5, "disagree": 0, "too_close_to_tell": 1}, "on_each_pair's_order": {"agree": 15, "disagree": 0}, "mean_difference": 0.11, "mean_absolute_difference_as_percent_of_the_mean_size": 19.1, "mean_absolute_difference_in_changes_between_members_as_percent_of_their_mean_size": 11.1}, "rev-vdW-DF2 against r²SCAN+rVV10": {"on_each_member's_sign": {"agree": 5, "disagree": 0, "too_close_to_tell": 1}, "on_each_pair's_order": {"agree": 15, "disagree": 0}, "mean_difference": 0.00833, "mean_absolute_difference_as_percent_of_the_mean_size": 6.6, "mean_absolute_difference_in_changes_between_members_as_percent_of_their_mean_size": 7.8}, "ωB97M-V against r²SCAN+rVV10": {"on_each_member's_sign": {"agree": 5, "disagree": 0}, "on_each_pair's_order": {"agree": 10, "disagree": 0}, "mean_difference": 0.086, "mean_absolute_difference_as_percent_of_the_mean_size": 12.5, "mean_absolute_difference_in_changes_between_members_as_percent_of_their_mean_size": 10.3}, "RPBE against r²SCAN+rVV10": {"on_each_member's_sign": {"agree": 5, "disagree": 0, "too_close_to_tell": 1}, "on_each_pair's_order": {"agree": 15, "disagree": 0}, "mean_difference": -0.085, "mean_absolute_difference_as_percent_of_the_mean_size": 26.3, "mean_absolute_difference_in_changes_between_members_as_percent_of_their_mean_size": 29.2}}}]}